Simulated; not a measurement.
{"material": "Al0.75Sc0.25N with Zr on 6.25% of the cation sites and compensating vacancies on 2.08% of the cation sites, as a (0001) film at +2% biaxial strain", "series": ["Al0.75Sc0.25N with 3 X on cation sites and 1 cation vacancy, in a cell of 48 formula units, as a film at +2% strain: the element X changes", "Al0.75Sc0.25N with 3 Zr on cation sites and 1 cation vacancy, in a cell of 48 formula units, as a film: the strain changes"], "method": "Plane-wave PAW DFT in our DFT code, with static nuclei, in a neutral periodic cell of 48 formula units, Al32Sc12Zr3N48. Structures were searched with the learned potential PET-MAD, which also proposed the steps, and relaxed on r²SCAN+rVV10's forces at the k-point (¼, ¼, ¼). Values in r²SCAN, PBEsol and LDA are each relaxed again in that functional, on its own lattice, and HSE06's are single points on the r²SCAN+rVV10 structures. Energies, gaps and charges are taken on four k-points that include Γ, after a search for lower electronic states, which also tries spin in the main method, and in the others if the gap is narrow. A gap is between the last filled and the first empty level there, a defect's included. The smooth cutoff is centred at 570 eV, or 510 eV in HSE06. The film is a bulk cell with no surfaces, whose plane is held at this strain from the same composition's stress-free wurtzite phase (positive is tensile). Its height is free. The cations are in one fixed quasi-random arrangement. Coordinations are Hoppe's effective ones, with their weighted bond lengths. The dopants' and vacancies' sites aren't searched again in the reversed state, so it can differ in energy. Uniform reversal is a climbing elastic band on which the columns of atoms along c are held in step. The atoms are otherwise free. A barrier is its top over the starting state. That top wasn't tested for a second unstable direction, so a lower way may lie beside it. The polarisation is half the charge that a reversal moves along c, by Berry phases. Those phases, and the images' and the reversed state's energies, are at (¼, ¼, ¼). The steepest slope is the field along c at which the band's own path would run downhill throughout. Nothing is relaxed in a field, so it only estimates the intrinsic coercive field. Real films switch by nuclei and moving walls, at lower fields. The free path holds no atoms, and its barrier depends on the cell's size. It was searched with PET-MAD, on which its way between the saddles rests. The other methods have only the saddle that is highest in the main one.", "known_errors": ["The checks against measurements give mean differences, for r²SCAN+rVV10 unless another method is named. Our marks were set beforehand. A value's is in brackets, and changes between compositions or stresses have to be within 50% of their size, with 80% going the right way.", "The polarisation, against the remanent one of AlScN, AlBN, AlYN, AlGdN, GaScN and ZnMgO films: 7% off on 15 values (mark 10%); the changes are 37% off; 6 of 6 go the right way. This met our marks.", "The steepest slope of a uniform reversal's energy against its polarisation, in stress-free cells, against alloy films' coercive fields: 4.0 times as large on 9 values (mark 50%). This missed our marks. In clamped AlScN it's 6 times. Films switch by nuclei and moving walls.", "That slope's relative changes, against those of coercive fields: the changes are 39% off; 12 of 14 go the right way. This met our marks.", "Barriers have no measured values. Other dopants weren't checked, nor the effects of vacancies.", "VASP's r²SCAN+rVV10 differs by 1% on 6 barriers (of 228 meV per formula unit on average).", "In undoped crystals, on 24 barriers (of 409 meV per formula unit on average), the differences from the RPA are 3% for r²SCAN+rVV10, 4% for r²SCAN, 8% for PBEsol, 4% for LDA and 2% for HSE06.", "The free path is searched twice, the second time harder, and the lower sound one is kept. ", "Our DFT code warns that the Berry phases' mesh is coarse, but 2×2×4 k-points changed 7 polarisations by 0.2% at most.", "Another quasi-random arrangement of the dopants changed 12 uniform barriers by 4% on average, and 19 meV per formula unit at most."], "doubts": ["Some of these results are doubtful; see the notes after them."], "starting_state": {"r²SCAN+rVV10": {"a_A": 3.341, "c_A": 4.811, "c_over_a": 1.44, "mean_u": 0.4153, "least_and_most_buckling_of_a_column_A": [0.05, 0.52], "volume_per_cation_site_A3": 23.26, "by_element": {"Al": {"coordination": 4.0, "bond_A": 1.917, "bader_charge_e": 2.49}, "Sc": {"coordination": 4.2, "bond_A": 2.11, "bader_charge_e": 1.9}, "Zr": {"coordination": 4.5, "bond_A": 2.118, "bader_charge_e": 2.33}, "N": {"coordination": 3.7, "bond_A": 1.96, "bader_charge_e": -2.28}}, "mean_stress_in_the_plane_GPa": 5.7}, "gap_eV": {"r²SCAN+rVV10": 2.72, "HSE06": 3.54}}, "uniform_reversal": {"by the layered hexagonal structure": {"motion": "Each buckled layer flattens, and buckles the other way.", "barrier_meV_per_formula_unit": {"r²SCAN+rVV10": 103.5, "r²SCAN": 112.9, "HSE06": 101.7}, "polarisation_uC_per_cm2": {"r²SCAN+rVV10": 87.0, "r²SCAN": 88.6}, "steepest_slope_as_a_field_there_and_back_MV_per_cm": {"r²SCAN+rVV10": [13.0, 12.2], "r²SCAN": [13.8, 13.0]}, "reversed_state's_energy_meV_per_formula_unit": {"r²SCAN+rVV10": 8.3, "r²SCAN": 8.1}, "r²SCAN+rVV10": {"anions'_mean_travel_against_the_cations_A": 0.817, "effective_charge_of_an_anion_over_that_travel_e": -3.09, "images": {"charge_switched_uC_per_cm2": [0.0, 6.7, 15.3, 26.4, 41.8, 62.6, 88.3, 110.6, 130.2, 146.0, 157.7, 166.9, 174.1], "energy_meV_per_formula_unit": [0.0, 5.4, 19.7, 40.6, 66.4, 91.7, 103.2, 94.4, 73.1, 48.5, 27.7, 13.4, 8.3], "largest_force_left_eV_per_A": 0.03}}, "top": {"r²SCAN+rVV10": {"a_A": 3.341, "c_A": 4.411, "c_over_a": 1.32, "mean_u": 0.5005, "least_and_most_buckling_of_a_column_A": [-0.03, 0.05], "volume_per_cation_site_A3": 21.32, "by_element": {"Al": {"coordination": 4.0, "bond_A": 1.914, "bader_charge_e": 2.51}, "Sc": {"coordination": 4.5, "bond_A": 2.078, "bader_charge_e": 1.87}, "Zr": {"coordination": 4.7, "bond_A": 2.078, "bader_charge_e": 2.31}, "N": {"coordination": 4.0, "bond_A": 1.958, "bader_charge_e": -2.29}}, "mean_stress_in_the_plane_GPa": -10.6}, "gap_eV": {"r²SCAN+rVV10": 1.93, "HSE06": 2.71}}}}, "lowest_free_path_found": {"search": "PET-MAD relaxed 10 paths, towards 1 reversed state. The one that was kept, by its r²SCAN+rVV10 top, began as the route by the layered hexagonal structure, taken by single columns. It has 13 high summits in PET-MAD, of which r²SCAN+rVV10 refined 1.", "barrier_meV_per_formula_unit": {"r²SCAN+rVV10": 39.6, "r²SCAN": 40.1, "PBEsol": 33.3, "LDA": 32.7, "HSE06": 37.6}, "r²SCAN+rVV10": {"barrier_eV_per_cell": 1.9, "barrier_over_the_lowest_uniform_one": 0.38, "columns_at_the_top": {"under a fifth of the way": 14, "on their way": 1, "over four fifths of the way": 9}}, "top": {"r²SCAN+rVV10": {"a_A": 3.341, "c_A": 4.753, "c_over_a": 1.423, "mean_u": 0.4826, "least_and_most_buckling_of_a_column_A": [-0.48, 0.49], "volume_per_cation_site_A3": 22.98, "by_element": {"Al": {"coordination": 3.9, "bond_A": 1.908, "bader_charge_e": 2.5}, "Sc": {"coordination": 4.3, "bond_A": 2.111, "bader_charge_e": 1.9}, "Zr": {"coordination": 4.6, "bond_A": 2.12, "bader_charge_e": 2.34}, "N": {"coordination": 3.7, "bond_A": 1.953, "bader_charge_e": -2.29}}, "mean_stress_in_the_plane_GPa": 2.3}, "gap_eV": {"r²SCAN+rVV10": 2.58, "HSE06": 3.39}}}, "changes": {"from": "Al0.75Sc0.25N with Zr on 6.25% of the cation sites and compensating vacancies on 2.08% of the cation sites, as a (0001) film at 0% biaxial strain", "the barrier to uniform reversal by the layered hexagonal structure, in meV per formula unit": {"r²SCAN+rVV10": -99.0, "r²SCAN": -98.3, "HSE06": -97.2, "methods_agree_on_the_sign": "yes among these, but there is no value in PBEsol and LDA"}, "the barrier on the lowest free path found, in meV per formula unit": {"r²SCAN+rVV10": -17.5, "r²SCAN": -16.0, "PBEsol": -19.0, "LDA": -20.7, "HSE06": -16.6, "methods_agree_on_the_sign": "yes"}, "the polarisation that reverses by the layered hexagonal structure, in μC/cm²": {"r²SCAN+rVV10": -14.6, "r²SCAN": -13.8, "methods_agree_on_the_sign": "yes among these, but there is no value in PBEsol and LDA"}}, "r²SCAN+rVV10_structure_at_the_top_by_the_layered_hexagonal_structure": {"cell_A": [[10.024, 0.0, 0.0], [0.0, 11.574, 0.0], [0.0, 0.0, 8.822]], "fractional_positions": {"Al": "0.9979 0.0045 0.9785; 0.1566 0.2533 0.9788; 0.0016 0.1621 0.2302; 0.1686 0.4087 0.2259; 0.9978 0.0002 0.4777; 0.1581 0.2500 0.4750; 0.9974 0.1627 0.7254; 0.1632 0.4162 0.7264; 0.0015 0.4948 0.9795; 0.1617 0.9240 0.2295; 0.0045 0.4956 0.4751; 0.1632 0.7542 0.4855; 0.9964 0.6678 0.7246; 0.1594 0.9197 0.7260; 0.3289 0.1709 0.2295; 0.5003 0.4098 0.2456; 0.5031 0.2427 0.4728; 0.3290 0.4964 0.9767; 0.5037 0.7530 0.9749; 0.5012 0.9220 0.2309; 0.5023 0.7603 0.4865; 0.5029 0.9191 0.7271; 0.8394 0.2436 0.9856; 0.6672 0.1603 0.2334; 0.6711 0.9974 0.4782; 0.8371 0.2359 0.4720; 0.6707 0.1577 0.7224; 0.8332 0.7545 0.9660; 0.8358 0.9229 0.2334; 0.8344 0.7590 0.4935; 0.6714 0.6764 0.7113; 0.8384 0.9201 0.7245", "Sc": "0.1611 0.7524 0.9692; 0.3286 0.0023 0.9797; 0.5032 0.2515 0.9803; 0.3300 0.9987 0.4769; 0.3265 0.1732 0.7245; 0.5111 0.4174 0.6986; 0.3376 0.6683 0.2260; 0.3296 0.4966 0.4720; 0.3362 0.6688 0.7263; 0.6734 0.9952 0.9790; 0.8284 0.4070 0.2492; 0.6643 0.6669 0.2636", "Zr": "0.9960 0.6688 0.2328; 0.8365 0.4117 0.7128; 0.6666 0.5087 0.9820", "N": "0.9992 0.0016 0.2298; 0.1618 0.2472 0.2282; 0.0025 0.1600 0.4766; 0.1567 0.4093 0.4756; 0.0001 0.0022 0.7280; 0.1454 0.2574 0.7275; 0.0000 0.1656 0.9808; 0.1634 0.4168 0.9788; 0.0102 0.4925 0.2291; 0.1643 0.7636 0.2304; 0.9991 0.6646 0.4837; 0.1511 0.9127 0.4775; 0.0102 0.5079 0.7268; 0.1524 0.7571 0.7262; 0.9841 0.6571 0.9757; 0.1529 0.9234 0.9794; 0.3308 0.0040 0.2295; 0.5015 0.2423 0.2328; 0.3274 0.1769 0.4747; 0.4957 0.4013 0.4703; 0.3300 0.9910 0.7268; 0.5146 0.2404 0.7234; 0.3184 0.1779 0.9802; 0.4909 0.4235 0.9790; 0.3322 0.4867 0.2227; 0.5004 0.7644 0.2321; 0.3324 0.6826 0.4806; 0.5099 0.9199 0.4803; 0.3244 0.4926 0.7282; 0.5108 0.7589 0.7301; 0.3427 0.6625 0.9779; 0.4979 0.9105 0.9795; 0.6684 0.9979 0.2343; 0.8340 0.2309 0.2337; 0.6686 0.1601 0.4751; 0.8592 0.3970 0.4787; 0.6704 0.9959 0.7243; 0.8323 0.2318 0.7247; 0.6806 0.1684 0.9823; 0.8461 0.4055 0.9747; 0.6566 0.4937 0.2184; 0.8324 0.7650 0.2335; 0.6689 0.6907 0.4916; 0.8370 0.9211 0.4823; 0.6779 0.5167 0.7378; 0.8393 0.7559 0.7260; 0.6694 0.6851 0.9730; 0.8496 0.9119 0.9771"}}, "notes_on_the_results": {"doubts": ["In PBEsol, the reversed state of the route by the layered hexagonal structure had 1 of its 24 columns turn back. It ended with a mean buckling of 0.34 Å the reversed way, 1 column flat, and its atoms 0.14 Å rms sideways from their sites.", "In LDA, the reversed state of the route by the layered hexagonal structure had 1 of its 24 columns turn back. It ended with a mean buckling of 0.33 Å the reversed way, 2 columns flat, and its atoms 0.14 Å rms sideways from their sites."]}, "run_times": ["one route's r²SCAN+rVV10 relaxations and elastic bands in our DFT code, with starts and steps from PET-MAD (95 atoms): 600 s on 8 vCPUs (AMD EPYC 9755).", "a search for paths with PET-MAD, and its r²SCAN+rVV10 saddles in our DFT code, 2 runs (95 atoms): 2,141 to 3,983 s each on 16 vCPUs (Intel Xeon 6975P-C).", "r²SCAN+rVV10 single points in our DFT code, with a search for lower electronic states and Bader charges (95 atoms): 552 s on 8 vCPUs (AMD EPYC 9755).", "the phases, bands and saddle relaxed again in r²SCAN, in our DFT code, with steps from PET-MAD (95 atoms): 681 s on 8 vCPUs (AMD EPYC 9755).", "r²SCAN single points in our DFT code, with a search for lower electronic states (95 atoms): 193 s on 8 vCPUs (AMD EPYC 9755).", "the phases, bands and saddle relaxed again in PBEsol, in our DFT code, with steps from PET-MAD (95 atoms): 199 s on 8 vCPUs (AMD EPYC 9755).", "PBEsol single points in our DFT code, with a search for lower electronic states (95 atoms): 39 s on 8 vCPUs (AMD EPYC 9755).", "the phases, bands and saddle relaxed again in LDA, in our DFT code, with steps from PET-MAD (95 atoms): 146 s on 8 vCPUs (AMD EPYC 9755).", "LDA single points in our DFT code, with a search for lower electronic states (95 atoms): 48 s on 8 vCPUs (AMD EPYC 9755).", "HSE06 single points in our DFT code, with a search for lower electronic states (95 atoms): 26 s on one H100.", "r²SCAN+rVV10 single points in our DFT code, with a search for lower electronic states and Berry phases (95 atoms): 493 s on 8 vCPUs (AMD EPYC 9755).", "r²SCAN single points in our DFT code, with a search for lower electronic states and Berry phases (95 atoms): 432 s on 8 vCPUs (AMD EPYC 9755)."]}